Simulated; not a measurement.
{"formula": "Zn2SnGeN4", "space_group": "I-4", "property": "Pockels effect", "method": {"name": "r²SCAN perturbation theory for χ⁽²⁾, the Raman tensors, the Born charges and the vibrations at Γ, in a clamped cell at 0 K and at low optical frequency", "program": "The DFT code, with our own scripts for combining those by Veithen, Gonze and Ghosez's formula", "known_error": "In our tests on three crystals whose gaps in r²SCAN are under 1.5 eV, CdSe's r was 0.9 times the measured one, GaAs's 1.4 times, and CuCl's had the wrong sign."}, "notes": ["r is in Voigt's notation, with x, y and z along a, b and c. Symmetry gives the entries that aren't listed, and all change sign in the inverted crystal.", "Each largest value is over all polarisations of the light and directions of the field. The field's sense, which isn't given, is the one that makes r positive, and its parts' signs follow that.", "A field E changes the refractive index n by −n³rE/2.", "The values leave out spin–orbit coupling.", "The remaining notes are on the crystal's structure and ground state.", "The gap in r²SCAN is typically 20 to 30% too narrow, by our tests."], "values": {"largest_r_pm_per_V": 0.79, "largest_n3r_pm_per_V": 13.0, "largest_n3r_over_the_permittivity_along_the_field_pm_per_V": 1.15, "of_the_largest_r": {"light_polarised": "at θ = 55° from z and φ = −22° from x", "field": "at θ = 55° from z and φ = −13° from x", "electrons_part_pm_per_V": 0.36, "ions_part_pm_per_V": 0.43, "clamped_permittivity_along_the_field": 11.3, "vibrations_that_give_most": [{"frequency_cm-1": 549, "part_pm_per_V": 0.29, "kinetic_energy": "87% on N"}, {"frequency_cm-1": 463, "part_pm_per_V": 0.13, "kinetic_energy": "87% on N"}, {"frequency_cm-1": 686, "part_pm_per_V": 0.07, "kinetic_energy": "93% on N"}]}, "r_pm_per_V": {"r51": 0.56, "r13": 0.5, "r63": -0.47, "r41": -0.39}, "electrons_parts_pm_per_V": {"r51": 0.52, "r13": 0.52, "r63": 0.16, "r41": 0.16}, "ions_parts_pm_per_V": {"r51": 0.05, "r13": -0.02, "r63": -0.63, "r41": -0.55}, "refractive_indices_for_light_polarised": {"across c": 2.532, "along c": 2.551}}, "structure": {"cell": {"a": 4.647, "c": 9.166}, "sites": [["Zn", "2a", 0, 0, 0], ["Zn", "2c", 0, 0.5, 0.25], ["Sn", "2b", 0, 0, 0.5], ["Ge", "2d", 0, 0.5, 0.75], ["N", "8g", 0.2306, 0.2647, 0.8673]], "relaxed_in": "r²SCAN", "starting_structure": "a calculated one from the Open Quantum Materials Database"}, "ground_state": {"method": "r²SCAN", "program": "dft", "energy_above_hull_meV_per_atom": 15, "magnetic_order": "none"}, "notes_on_the_results": {"notes": ["The electrons' response keeps r²SCAN's own gap, which is about 1.2 eV on its k-mesh, though a mesh can miss the band edges. The cell is clamped, as above its acoustic resonances, so the part that a piezoelectric strain adds is left out.", "The product n³r is largest for about the same light and field as r.", "The ratio of n³r to the clamped permittivity along the field is largest for about the same light and field as r."]}, "run_times": {"this_property": ["r²SCAN DFPT Raman tensors and χ⁽²⁾ with their ground state (8 atoms, 5×5×5 k-mesh, 10×10×10 k-mesh for the density and further k-points of its own for the field's response): 4.2 min on 16 vCPUs (AMD EPYC).", "r²SCAN DFPT Γ-point phonons, permittivity and Born charges with their ground state (8 atoms, 245 k-points, further k-points of its own for the field's response): 46 s on 16 vCPUs (AMD EPYC).", "Together these used 79 vCPU-minutes."]}}